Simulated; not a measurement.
{"formula": "ScCu2Al2", "space_group": "I4/mmm", "property": "relaxed structure and formation energy", "method": {"name": "r²SCAN", "program": "dft", "known_error": "On alloys and other crystals with few anions or none in our tests, it missed measured formation enthalpies by 0.05 eV per atom and volumes by 1.5% on average. Its competing phases and elements may have used any of our builds. Put on one zero, their energies agreed within 0.13 meV per atom in nine of ten, but about one magnetic run in fifty ended in another state."}, "notes": ["A learned potential took the relaxation's first steps, and DFT finished it. No distortion of lower symmetry was looked for, except any that an order of spins or orbitals brings, so the crystal may be unstable against one.", "The hull is built from a list of measured and predicted phases of these elements, in the same method. Most of those were relaxed by a learned potential and then loosely by DFT, which in a few left the potential's cell as it was.", "In our tests the cohesive energies of 22 transition metals missed by 0.4 eV per atom on average, and a compound carries its elements' errors in proportion.", "The states at the Fermi level are averaged over about 0.1 eV.", "A label such as Cu1 counts that element's sites, in the structure's order.", "The formation energy is relative to hcp Sc (ferromagnetic in r²SCAN, unlike the real metal; the moments lower that metal by about 40 meV per Sc atom), fcc Cu and fcc Al.", "Our list of phases has no other structure of this formula, so none was compared."], "values": {"formation_energy_eV_per_atom": -0.341, "energy_above_hull_meV_per_atom": 96, "cohesive_energy_eV_per_atom": 4.14, "band_gap_eV": 0.0, "states_at_fermi_level_per_eV_per_atom": 0.45, "unenhanced_sommerfeld_coefficient_mJ_per_K2_per_mol_of_atoms": 1.07, "density_g_per_cm3": 4.72, "volume_Å3_per_atom": 15.91, "magnetic_order": "none", "dimensions_of_bonding": 3, "is_polar": false, "nearest_neighbours_Å": {"Cu–Al": 2.32, "Sc–Al": 3.03}, "neighbours": {"Sc": "8 Al (4 at 3.03 and 4 at 3.23 Å) and 8 Cu (4 at 3.04 and 4 at 3.20 Å)", "Cu1": "4 Al at 2.40 Å, 4 Cu at 2.80 Å and 4 Sc at 3.20 Å [distorted cuboctahedron]", "Cu2": "5 Al (1 at 2.32 and 4 at 2.42 Å), 1 Cu at 2.78 Å and 4 Sc at 3.04 Å", "Al1": "4 Cu at 2.42 Å, 4 Al at 2.80 Å and 4 Sc at 3.23 Å", "Al2": "5 Cu (1 at 2.32 and 4 at 2.40 Å) and 4 Sc at 3.03 Å"}, "shortest_distances_of_other_pairs_Å": {"Sc–Sc": 3.96}, "lowest_mixture_of_other_formulas": [{"formula": "Sc2Cu6Al5", "space_group": "Pm-3", "share_of_atoms": 0.65, "formation_energy_eV_per_atom": -0.411, "structure_is_by_analogy": true}, {"formula": "ScCuAl2", "space_group": "Cmcm", "share_of_atoms": 0.2, "formation_energy_eV_per_atom": -0.478, "structure_is_from": "Alexandria"}, {"formula": "ScCuAl", "space_group": "P-62m", "share_of_atoms": 0.15, "formation_energy_eV_per_atom": -0.493, "structure_is_by_analogy": true}], "energy_above_that_mixture_meV_per_atom": 96}, "structure": {"cell": {"a": 3.964, "c": 20.26}, "sites": [["Sc", "4e", 0, 0, 0.1261], ["Cu", "4d", 0, 0.5, 0.25], ["Cu", "4e", 0, 0, 0.4314], ["Al", "4c", 0, 0.5, 0], ["Al", "4e", 0, 0, 0.317]], "relaxed_in": "r²SCAN", "before_relaxation": {"source": "a calculated one from the Alexandria database", "space_group": "I4/mmm", "cell": {"a": 3.95, "c": 20.834}, "sites": [["Sc", "4e", 0, 0, 0.1236], ["Cu", "4d", 0, 0.5, 0.25], ["Cu", "4e", 0, 0, 0.4307], ["Al", "4c", 0, 0.5, 0], ["Al", "4e", 0, 0, 0.3187]]}}, "notes_on_the_results": {"notes": ["No lower state came from starting with parallel or opposed spins."]}, "run_times": {"relaxation_and_ground_state": ["The learned potential PET-MAD, first guess at the structure, which DFT may not use (10 atoms): 13 s on 4 vCPUs (AMD EPYC).", "r²SCAN single point, 9 runs: from 9 s (10 atoms, 243 k-points, light settings) to 32 s (20 atoms, 100 k-points, spin-polarised, light settings) on 4 vCPUs (Intel Xeon), summing to 2.6 min.", "r²SCAN single point, 3 runs (20 atoms, 100 k-points, spin-polarised, light settings): 14 to 15 s each on 16 vCPUs (Intel Xeon), summing to 43 s.", "r²SCAN relaxation, 2 runs (10 atoms): 6 s (256 k-points, 7 steps) and 10 s (675 k-points, 4 steps) on 16 vCPUs.", "r²SCAN single point with band energies (10 atoms, 288 k-points, bands at 157 k-points): 4 s on 16 vCPUs (AMD EPYC).", "Together these used 28 vCPU-minutes."]}}